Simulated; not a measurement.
{"formula": "Cu2MgTiS4", "space_group": "I-42m", "property": "point defect", "of": {"defect": "S vacancy"}, "method": {"name": "HSE06 supercell at one k-point, with the atoms held where r²SCAN left them after a search in PBEsol, and corrected for its size", "program": "VASP 6.6.1, with our DFT code for the band gap and the permittivities, and pydefect 0.10.1 for the correction", "known_error": "Seven anion vacancies' levels were 0.5 eV from measured ones on average."}, "notes": ["Charges from +2 to −2 were calculated, in a supercell of 48 atoms whose images lie 10.1 Å apart. There, at one mean-value k-point, away from Γ, VASP relaxed 13 defect structures with PBEsol, and then, with r²SCAN, the best at each charge that the defect held. A relaxation stops, often at its first step in the second functional, once it is predicted to gain under 4 meV more in the first or 8 meV in the second, and that gain is counted. One that runs out of steps may have up to 50 meV left. The size correction (after Kumagai and Oba) uses a static permittivity of 11.0 to 13.0 by axis.", "Only the nearest neighbours are listed, so longer bonds may be left out.", "The remaining notes are on the crystal's structure and ground state.", "r²SCAN puts Cu's and Ag's filled d levels too high, so such a compound's gap is typically 0.6 to 1.1 eV too narrow, and can close."], "caution": "Some of these results are doubtful; see the notes after them.", "values": {"host_band_gap_eV": 1.95, "stable_charges": null, "transition_levels": [{"charges": "+1/-1", "above_valence_band_eV": null, "below_conduction_band_eV": null}]}, "structure": {"cell": {"a": 5.466, "c": 10.481}, "sites": [["Cu", "4d", 0, 0.5, 0.25], ["Mg", "2a", 0, 0, 0], ["Ti", "2b", 0, 0, 0.5], ["S", "8i", 0.2373, 0.2373, 0.3694]], "relaxed_in": "r²SCAN", "starting_structure": "a calculated one from the Alexandria database"}, "ground_state": {"method": "r²SCAN", "program": "our DFT code", "energy_above_hull_meV_per_atom": 45, "magnetic_order": "none"}, "notes_on_the_results": {"notes": ["VASP then ran HSE06 on four of the defect's structures and on the perfect cell, with the atoms held. Those are the states that were stable in r²SCAN or might become so, and the hybrid hasn't tested any other charge. The valence-band top is the perfect cell's highest level, moved by r²SCAN's step from its k-point to the true top, and the gap of 1.9 eV is HSE06's by our DFT code.", "At a charge of 0 it was run only without spin, between two states that have spin. So a lower state there may have been missed, and the level that skips it isn't settled.", "As the Fermi level rises through the gap, the defect's charge seems to go from +1 to −1. (+1/−1) isn't settled, and came out 1.55 eV above the valence-band top and 0.40 eV below the conduction-band bottom. It takes more than one electron at once (negative U), and there the charge 0 lies 0.20 eV higher.", "Counting from the valence-band top, the study from r²SCAN's energies, in the same gap, has (+2/+1) at 0.37 eV; (+1/0) at 1.46 eV; (0/−1) at 1.74 eV.", "At a charge of +1, with one unpaired electron and 82% of the atoms' spin on one Ti, one Ti atom nearby moves 1.8 Å away from the site, and then has 5 S at 2.33 to 2.82 Å and 2 Cu at 2.70 Å. At a charge of −1, with one unpaired electron and 89% of the atoms' spin on one Ti, its nearest Ti (at first 2.29 Å away) moves about 0.25 Å inwards, its 2 nearest Cu (at first 2.30 Å away) move about 0.75 Å inwards, and its nearest Mg (at first 2.45 Å away) moves about 0.45 Å inwards."]}, "run_times": {"this_property": ["Our DFT code, r²SCAN single point (8 atoms, 75 k-points): 9 s on 4 vCPUs (Intel Xeon).", "Our DFT code, HSE06 single point with band energies (8 atoms, 5×5×5 k-mesh, bands at 4 k-points): 45 s on 16 vCPUs (AMD EPYC).", "Our DFT code, r²SCAN single point with band energies (8 atoms, 147 k-points, bands at 4 k-points): 10 s on 4 vCPUs (Intel Xeon).", "Our DFT code, r²SCAN DFPT Γ-point phonons, permittivity and Born charges with their ground state (8 atoms, 147 k-points, further k-points of its own for the field's response): 55 s on 16 vCPUs (Intel Xeon).", "pydefect, finite-size charge corrections, 15 runs: 2 to 4 s each on 4 vCPUs, summing to 34 s.", "Its runs, timed or not, include those on the perfect crystal, and the semilocal search for the defect's structures."]}}